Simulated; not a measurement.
{"material": "amorphous SiO₂/largely crystalline HfO₂ with an oxide layer of 50% B and 50% Zr", "family": "dipole layers between amorphous silica and largely crystalline hafnia", "design": {"dopant": "B", "codopant": "Zr", "share": 50}, "added_cations_1e14_per_cm2": {"B": 3.63, "Zr": 3.63}, "method": "Learned potentials made this structure. NEP89 quenched the two films, and PET-MAD relaxed them, and then, with every mass set to 25 u, melted the middle of the stack at 5000 K, held it at 3200 K for 4.5 ps, cooled it to 1400 K in 9 ps and then to 100 K, and relaxed it. r²SCAN at 500 eV (PAW, Γ point, dipole correction) then relaxed it for up to 12 steps, towards 0.12 eV/Å. Atoms tagged 0 stayed where the potentials put them, and those tagged 2 moved as one body. The undoped stacks' and crystalline oxides' values were calculated beforehand in the DFT code, with the same PAW files. A threshold shift is the vacuum step of a blank, which is the same stack with a layer of HfO₂, less this stack's.", "check_against_measurements": "This method missed its check: for six elements, differences between mean shifts were 0.32 V off, where 0.25 was allowed and predicting no change gives 0.44. That supports a large change's direction, and not its size. The other quantities are unchecked. No measured shift was compared for B. No measured shift was compared for Zr.", "limits": "There is no silicon channel, gate metal or fixed charge, and the layer was put at the interface by hand. The potentials have no explicit long-range electrostatics. PET-MAD's energies favour large dipoles more than r²SCAN's do, so it probably exaggerates differences between layers. The slab's free faces can set its gap. The melt's height is fixed by an assumed volume for each oxide, which the added thickness mostly repeats.", "note": "This is one small glass. Its step scatters from glass to glass by 0.6 to 1.2 V, depending on the layer, so only the mean of many is a prediction. A state's shares are as the DFT code divides it among the atoms, and another division would give other shares.", "zero_of_the_shifts": "The blank only adds HfO₂ to HfO₂, which should shift nothing, yet its vacuum step lies 0.26 ± 0.05 V from that of the stack with no layer, for an unknown cause. So the zero of these shifts is unsure by about that much, and those from the blank were mostly more negative than the measured ones. This layer's mean shift is negative from the blank and positive from the stack with no layer, so the calculation doesn't show which way it moves a threshold.", "threshold_shift_of_all_cells_V": {"mean": -0.126, "standard_error": 0.064, "cells": 127, "mean_from_the_stack_with_no_layer": 0.138}, "r2SCAN": {"vacuum_step_hafnia_less_silica_eV": -2.089, "slab_gap_eV": 4.011, "highest_filled_state_shares": {"O": 0.94, "Si": 0.01, "Hf": 0.01, "Zr": 0.03, "B": 0.01}, "lowest_empty_state_shares": {"O": 0.38, "Si": 0.0, "Hf": 0.61, "Zr": 0.01, "B": 0.0}, "threshold_shift_V": 0.409, "largest_force_left_eV_per_angstrom": 0.048, "dopants": {"B": {"effective_coordination_number": 2.97, "oxygen_bond_angstrom": 1.375, "share_of_its_oxygens_on_Si": 0.33, "share_of_its_oxygens_on_Hf": 0.42}, "Zr": {"effective_coordination_number": 4.56, "oxygen_bond_angstrom": 2.039, "share_of_its_oxygens_on_Si": 0.22, "share_of_its_oxygens_on_Hf": 0.56}}, "Si_O_Si_bridges": 43, "oxygens_on_one_Si": 10, "O_O_bonds": 0}, "structure_from_the_learned_potentials": {"cell_angstrom": [10.5, 10.5, 29.0], "elements": "O O Si O O Si O Si Si O O O Si O O O O O O O O O O Si O O O O O Si Si O Si Si O O O O Si O O O O Si Si O Si Si Si O O Si Si O Si O O O Si O O O Si O Si O O Si O O O Si O O Hf O O O Hf O Hf O O O O O O Hf O O Hf O O O O O Hf O Hf O Hf O Hf O Hf Hf O Hf Hf Hf O Hf O O Hf O O Hf O Hf O Hf O O O O O O O O Hf Hf O Hf O O O O Hf O Hf O O O O Zr B B Zr O Zr B O O O O O O O B Zr O O O O O", "tags": "1011100100000111101111000110011001011110001000101000001011010010000110101212212112111221121111211222112222122221212121221122122111121112222112121111111111111111111111", "positions_angstrom": [[6.951, 7.612, 11.472], [4.267, 9.809, 8.746], [1.584, 5.151, 10.605], [4.145, 1.323, 16.245], [0.344, 4.67, 11.543], [1.011, 0.326, 6.699], [6.202, 9.382, 6.826], [7.75, 0.184, 11.904], [4.406, 6.244, 7.167], [1.91, 1.123, 5.597], [3.037, 5.492, 7.558], [6.726, 3.792, 5.138], [10.164, 8.204, 6.586], [1.163, 6.518, 9.854], [6.698, 9.839, 12.84], [0.24, 2.309, 12.466], [8.571, 3.502, 11.35], [7.624, 4.59, 7.556], [2.189, 9.108, 10.393], [7.546, 9.314, 15.503], [2.703, 5.604, 11.705], [2.636, 0.922, 10.327], [8.337, 10.475, 7.816], [10.288, 6.881, 9.128], [7.386, 8.302, 8.865], [1.958, 4.099, 9.382], [8.403, 9.656, 10.832], [5.408, 3.419, 7.42], [9.9, 5.67, 8.122], [2.114, 10.35, 11.487], [6.969, 8.194, 12.991], [10.489, 1.35, 7.404], [3.357, 1.663, 6.124], [2.884, 6.102, 13.25], [8.288, 2.269, 6.484], [9.165, 4.05, 13.749], [2.902, 7.726, 13.487], [4.299, 5.451, 13.725], [7.976, 8.167, 10.349], [9.252, 4.658, 5.634], [2.946, 2.609, 7.405], [0.332, 9.541, 5.973], [3.165, 10.202, 12.683], [2.288, 4.052, 7.733], [7.985, 3.82, 6.166], [8.599, 2.178, 9.12], [7.664, 2.679, 10.343], [4.647, 9.438, 7.205], [2.771, 10.156, 9.264], [0.233, 6.815, 5.951], [1.908, 10.267, 7.923], [6.268, 4.406, 8.409], [8.918, 1.454, 7.723], [4.84, 5.424, 5.802], [5.338, 6.166, 14.747], [10.433, 8.205, 8.2], [1.875, 9.832, 14.889], [6.498, 3.691, 9.823], [7.622, 9.087, 7.479], [9.19, 7.12, 10.279], [4.16, 0.255, 6.352], [5.475, 5.844, 8.376], [9.846, 3.679, 12.327], [4.175, 7.852, 6.958], [10.364, 5.351, 6.589], [8.543, 8.26, 6.427], [1.026, 4.237, 6.732], [3.138, 9.26, 14.017], [4.5, 9.547, 14.837], [4.233, 2.712, 5.208], [7.015, 1.402, 11.118], [5.255, 3.833, 5.823], [6.508, 5.089, 15.129], [6.694, 0.766, 23.802], [6.828, 2.498, 19.787], [6.697, 4.266, 23.812], [1.443, 0.764, 23.802], [8.38, 8.972, 18.752], [2.738, 9.507, 23.433], [2.744, 7.501, 19.782], [6.695, 5.965, 19.631], [9.464, 2.514, 22.043], [5.994, 7.811, 20.156], [7.993, 0.88, 19.58], [8.143, 6.158, 18.289], [9.135, 7.766, 23.854], [6.742, 6.013, 21.85], [4.24, 4.148, 18.489], [5.518, 0.75, 20.164], [6.739, 9.516, 21.845], [1.8, 5.76, 19.786], [0.349, 0.853, 20.29], [2.875, 2.584, 18.183], [1.991, 0.223, 17.954], [6.743, 2.522, 21.848], [2.164, 2.518, 15.598], [4.168, 0.871, 18.343], [1.491, 6.01, 21.85], [2.741, 2.51, 23.436], [6.695, 7.767, 23.803], [6.651, 9.614, 19.45], [0.326, 4.123, 20.1], [7.99, 9.513, 23.428], [4.211, 9.509, 22.043], [0.077, 0.764, 22.328], [7.991, 2.512, 23.432], [1.782, 5.478, 14.285], [7.991, 6.013, 23.435], [2.739, 6.008, 23.438], [0.076, 7.763, 22.329], [3.884, 7.76, 23.86], [3.584, 7.422, 17.639], [3.889, 4.258, 23.862], [6.006, 10.416, 17.626], [5.325, 7.76, 22.332], [9.973, 1.888, 15.744], [4.213, 6.01, 22.049], [9.679, 0.081, 18.846], [1.442, 7.76, 23.805], [0.08, 4.263, 22.333], [2.987, 0.876, 20.15], [2.198, 9.523, 19.743], [9.135, 0.76, 23.854], [9.462, 9.514, 22.037], [2.924, 4.128, 20.086], [3.883, 0.755, 23.856], [1.493, 2.52, 21.849], [10.286, 2.128, 18.12], [8.516, 3.3, 17.02], [1.698, 7.812, 17.113], [1.951, 4.583, 16.002], [5.33, 4.262, 22.336], [0.096, 6.356, 18.947], [1.612, 2.393, 19.725], [3.971, 3.797, 16.274], [4.215, 2.513, 22.049], [1.489, 9.511, 21.846], [9.138, 4.261, 23.856], [5.324, 0.76, 22.33], [8.03, 4.081, 19.78], [9.48, 4.682, 18.49], [1.446, 4.263, 23.811], [6.78, 1.878, 14.927], [9.463, 6.013, 22.046], [10.151, 9.974, 16.981], [6.036, 0.098, 15.572], [3.505, 2.513, 16.042], [8.415, 8.34, 15.067], [7.761, 3.548, 15.072], [3.964, 9.273, 18.54], [1.142, 0.596, 16.168], [10.285, 1.032, 12.446], [5.546, 4.258, 20.212], [9.221, 7.635, 15.89], [5.113, 6.015, 18.395], [0.613, 0.021, 12.068], [0.236, 4.591, 16.867], [5.913, 7.415, 13.88], [0.323, 8.939, 19.392], [9.641, 2.448, 16.906], [10.216, 7.889, 17.564], [4.474, 6.829, 15.961], [5.518, 2.569, 18.275], [2.656, 5.475, 17.83], [8.974, 0.782, 12.78], [8.415, 8.024, 13.711]]}, "structure_after_r2SCAN": {"cell_angstrom": [10.5, 10.5, 29.0], "elements": "O O Si O O Si O Si Si O O O Si O O O O O O O O O O Si O O O O O Si Si O Si Si O O O O Si O O O O Si Si O Si Si Si O O Si Si O Si O O O Si O O O Si O Si O O Si O O O Si O O Hf O O O Hf O Hf O O O O O O Hf O O Hf O O O O O Hf O Hf O Hf O Hf O Hf Hf O Hf Hf Hf O Hf O O Hf O O Hf O Hf O Hf O O O O O O O O Hf Hf O Hf O O O O Hf O Hf O O O O Zr B B Zr O Zr B O O O O O O O B Zr O O O O O", "tags": "1011100100000111101111000110011001011110001000101000001011010010000110101212212112111221121111211222112222122221212121221122122111121112222112121111111111111111111111", "positions_angstrom": [[6.98, 7.632, 11.451], [4.267, 9.809, 8.746], [1.634, 5.154, 10.557], [4.487, 1.12, 16.108], [0.398, 4.715, 11.512], [1.011, 0.326, 6.699], [6.202, 9.382, 6.826], [7.864, 0.176, 11.92], [4.406, 6.244, 7.167], [1.91, 1.123, 5.597], [3.037, 5.492, 7.558], [6.726, 3.792, 5.138], [10.164, 8.204, 6.586], [1.188, 6.521, 9.821], [6.906, 9.783, 12.932], [0.349, 2.288, 12.238], [8.605, 3.524, 11.339], [7.624, 4.59, 7.556], [2.209, 9.084, 10.379], [7.884, 9.12, 15.408], [2.837, 5.515, 11.59], [2.698, 0.89, 10.35], [8.337, 10.475, 7.816], [10.288, 6.881, 9.128], [7.386, 8.302, 8.865], [1.956, 4.072, 9.362], [8.464, 9.658, 10.812], [5.408, 3.419, 7.42], [9.9, 5.67, 8.122], [2.251, 10.291, 11.51], [7.192, 8.113, 12.981], [10.489, 1.35, 7.404], [3.357, 1.663, 6.124], [3.145, 5.962, 13.121], [8.288, 2.269, 6.484], [9.387, 3.934, 13.723], [3.189, 7.576, 13.35], [4.597, 5.315, 13.493], [8.005, 8.178, 10.33], [9.252, 4.658, 5.634], [2.946, 2.609, 7.405], [0.332, 9.541, 5.973], [3.403, 10.069, 12.602], [2.288, 4.052, 7.733], [7.985, 3.82, 6.166], [8.599, 2.178, 9.12], [7.681, 2.68, 10.353], [4.647, 9.438, 7.205], [2.774, 10.148, 9.26], [0.233, 6.815, 5.951], [1.908, 10.267, 7.923], [6.268, 4.406, 8.409], [8.918, 1.454, 7.723], [4.84, 5.424, 5.802], [5.589, 5.954, 14.612], [10.433, 8.205, 8.2], [2.162, 9.621, 14.805], [6.505, 3.675, 9.822], [7.622, 9.087, 7.479], [9.206, 7.119, 10.281], [4.16, 0.255, 6.352], [5.475, 5.844, 8.376], [9.946, 3.653, 12.233], [4.175, 7.852, 6.958], [10.364, 5.351, 6.589], [8.543, 8.26, 6.427], [1.026, 4.237, 6.732], [3.416, 9.09, 13.911], [4.779, 9.33, 14.74], [4.233, 2.712, 5.208], [7.086, 1.394, 11.174], [5.255, 3.833, 5.823], [6.731, 4.87, 15.029], [7.054, 0.548, 23.66], [7.184, 2.279, 19.644], [7.057, 4.047, 23.67], [1.803, 0.546, 23.661], [8.725, 8.752, 18.602], [3.099, 9.288, 23.292], [3.074, 7.286, 19.653], [7.034, 5.751, 19.483], [9.824, 2.296, 21.901], [6.356, 7.596, 20.014], [8.341, 0.658, 19.45], [8.468, 5.923, 18.136], [9.496, 7.548, 23.713], [7.102, 5.794, 21.709], [4.588, 3.931, 18.359], [5.874, 0.541, 20.02], [7.099, 9.297, 21.703], [2.133, 5.543, 19.638], [0.72, 0.623, 20.152], [3.224, 2.372, 18.038], [2.33, 0.014, 17.835], [7.103, 2.304, 21.707], [2.51, 2.316, 15.444], [4.524, 0.649, 18.196], [1.851, 5.792, 21.709], [3.101, 2.291, 23.294], [7.055, 7.549, 23.662], [7.004, 9.403, 19.293], [0.676, 3.907, 19.966], [8.35, 9.294, 23.287], [4.571, 9.29, 21.901], [0.437, 0.545, 22.187], [8.352, 2.294, 23.291], [2.102, 5.318, 14.199], [8.351, 5.794, 23.294], [3.1, 5.789, 23.296], [0.436, 7.544, 22.188], [4.244, 7.542, 23.719], [3.906, 7.209, 17.518], [4.249, 4.04, 23.721], [6.343, 10.201, 17.481], [5.685, 7.542, 22.191], [10.309, 1.682, 15.601], [4.574, 5.792, 21.908], [10.026, -0.137, 18.716], [1.803, 7.541, 23.664], [0.44, 4.045, 22.191], [3.351, 0.669, 20.01], [2.539, 9.316, 19.606], [9.496, 0.542, 23.712], [9.822, 9.296, 21.895], [3.267, 3.912, 19.955], [4.244, 0.536, 23.714], [1.854, 2.301, 21.707], [10.629, 1.888, 17.97], [8.845, 3.076, 16.912], [2.031, 7.591, 16.981], [2.305, 4.382, 15.885], [5.69, 4.044, 22.195], [0.426, 6.143, 18.803], [1.975, 2.174, 19.587], [4.314, 3.587, 16.141], [4.576, 2.294, 21.907], [1.849, 9.292, 21.705], [9.499, 4.043, 23.714], [5.685, 0.542, 22.189], [8.379, 3.869, 19.662], [9.819, 4.464, 18.372], [1.806, 4.044, 23.669], [7.066, 1.679, 14.814], [9.824, 5.794, 21.905], [10.494, 9.762, 16.857], [6.354, -0.118, 15.408], [3.845, 2.307, 15.894], [8.753, 8.168, 14.924], [8.006, 3.361, 15.01], [4.311, 9.058, 18.408], [1.472, 0.419, 16.056], [10.432, 1.011, 12.393], [5.894, 4.035, 20.069], [9.585, 7.445, 15.706], [5.456, 5.799, 18.249], [0.806, -0.012, 12.209], [0.606, 4.315, 16.776], [6.241, 7.254, 13.908], [0.671, 8.721, 19.247], [9.984, 2.242, 16.766], [10.556, 7.679, 17.408], [4.671, 6.546, 15.816], [5.88, 2.36, 18.13], [2.996, 5.261, 17.721], [9.122, 0.768, 12.74], [8.699, 7.911, 13.551]]}, "run_times": ["melt and quench of 2 cells with the learned potential PET-MAD, 64 runs (166 atoms): 2,030 to 6,661 s each on 4 vCPUs (AMD EPYC, Intel Xeon).", "r²SCAN relaxation, 127 runs (166 atoms): 93 to 760 s each on 16 vCPUs (AMD EPYC, Intel Xeon).", "HSE06 single point, 4 runs (166 atoms): 392 to 608 s each on 16 vCPUs (AMD EPYC)."]}